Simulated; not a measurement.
{"step": "acac* → CH3C(O)CHC(CH2)O* + H*", "abbreviations": {"acac": "acetylacetonate, C5H7O2"}, "face": "η₂-CuAl(001)", "about": "Part of a network of reactions for the thermal atomic layer deposition of CuAl on itself. The slab was cut from the crystal at rev-vdW-DF2's lattice (a = 12.064, b = 4.085, c = 6.914 Å), and is 11.3 Å thick, with its lowest 70% of atoms held and Al and Cu outermost. That cell is monoclinic, with β = 124.9°. In rev-vdW-DF2 it had the lowest surface energy of 43 endings of 6 low-index faces that aren't polar, each in its smallest cell, at chemical potentials midway between those of the film's equilibria with its two neighbouring solids. In rev-vdW-DF2's tests of this slab with Cl, CO and an adatom, a finer k-mesh than the energies' moved an energy of adsorption by up to 0.02 eV (1.6%), a wider cell (where the site was the same) by 0.01 eV (1.1%), and more held layers by 0.05 eV (3.6%), where the percentages are of those energies' mean size. The film is taken to be this form of the crystal, though it may grow in another, or be amorphous.", "method": "Plane-wave PAW DFT in our DFT code. rev-vdW-DF2 made the structures and vibrations, from starts that learned potentials proposed, and r²SCAN+rVV10, optB88-vdW and RPBE are single points on those structures. optB88-vdW is close kin to rev-vdW-DF2, so their agreement shows little, and RPBE has no dispersion, so it binds large fragments too weakly. A star marks what is adsorbed. Each fragment is alone in its cell on a clean face, where a film that grows is crowded and rough. Energies are electronic, with no zero-point energy unless they say so. The slab is Al60Cu55, with its lowest 80 atoms held, in a cell of 1.23 nm² by 30 Å, with a dipole correction. Its k-mesh is 2×2 shifted for structures and 3×3 shifted for energies, which are extrapolated from a Gaussian smearing of 0.2 eV. Each energy had a search for lower electronic states. rev-vdW-DF2's also tested for a magnet, and the other methods have spin only where it found one. Wavenumbers are with the slab held still, so by the reduced mass the stretch of a bond to one of its atoms is too low, by up to about half where that atom is much the lighter. Reactants and products are each at their lowest found, and apart, from runs that aren't among those timed here. Atoms count as bonded within 1.22 times the sum of their covalent radii plus 0.1 Å, and hollows of different stacking aren't told apart.", "search": "The learned potential PET-MAD began 18 scans and 40 guesses with the bonds half made, and refined the lowest, which it also tried at 24 other places. Another learned potential climbed from 32 copies of the lowest tops. DFT tried 2 of the lowest paths, and a lower one may exist. Moves between sites and conformers are taken to be faster than the step. One calculator jumped between all these structures, which is the likely cause of any warning on its trajectory's energy.", "known_errors": ["Against 15 barriers of small molecules on Ru, Rh, Ir and NiAl, derived from measurements (three are those of functionals that match molecular beams, one of them RPBE), the mean absolute error was 0.41 eV (46% of the mean size) in rev-vdW-DF2, 0.50 (55%) in r²SCAN+rVV10, 0.35 (39%) in optB88-vdW and 0.16 (18%) in RPBE. On average rev-vdW-DF2 put the 7 from the gas 0.56 eV (77%) too low, the 5 splittings on the surface 0.29 eV (31%) too low and the 3 recombinations 0.28 eV (22%) too high. In rev-vdW-DF2, 29 differences between them of over 0.2 eV (0.87 on average) were 58% off, and 86% had the right sign. So rev-vdW-DF2 missed our pass mark (0.2 eV and 25%, with differences under 50% off and 85% right in sign). RPBE met it. Trends between faces are barely tested. No measured case had a halogen, a precursor or a large ligand, or was on Mo or a silicide.", "A random 162 steps were searched again on PET-MAD alone, about three times as hard and from another seed. In rev-vdW-DF2 its top was over 0.1 eV lower (about 14% of a typical barrier) in 24, and that much higher in 11. Only 10 of the lower ones were converged saddles that lead to the products, and those were at most 0.5 eV lower.", "As a test of the program alone, VASP made r²SCAN+rVV10 single points on the same structures for 1099 steps of smaller fragments without spin. Its barriers differed from our DFT code's by a mean 0.004 eV (0.6% of their mean size), and by at most 0.03."], "outcome": "The top is a saddle that was converged on DFT's forces, with a negative curvature along its mode. DFT relaxations from its two sides gave the structures before and after it. Those could stop at 0.05 eV/Å, so either may be a shelf and no true minimum.", "top_above_the_reactants_eV": {"rev-vdW-DF2": 0.75, "r²SCAN+rVV10": 0.93, "optB88-vdW": 0.71, "RPBE": 1.14, "range": "0.43 eV, 49% of their mean size (0.22 eV without RPBE)"}, "reaction_energy_eV": {"rev-vdW-DF2": -0.42, "r²SCAN+rVV10": -0.36, "optB88-vdW": -0.51, "RPBE": -0.21, "range": "0.30 eV, 80% of their mean size (0.15 eV without RPBE)", "signs": "agree"}, "rates": {"about": "By transition-state theory, at kT/h over the highest in free energy of the top and the two sides, with no tunnelling, diffusion or count of equivalent paths. Where two fragments meet, a constant is per site, and is to be multiplied by both coverages. The adsorbate's atoms vibrate harmonically on a rigid slab, with imaginary modes and those under 50 cm⁻¹ raised to that, which understates the entropy of what is loosely bound.", "°C": [200, 300, 400], "forward": {"rev-vdW-DF2_zero_point_change_to_the_top_eV": -0.18, "rev-vdW-DF2_prefactor_over_the_top_at_300_°C_per_s": "1.4e+11", "log10_rate_constant_per_s": {"rev-vdW-DF2": [5.1, 6.2, 6.9], "r²SCAN+rVV10": [3.2, 4.6, 5.6], "optB88-vdW": [5.5, 6.5, 7.2], "RPBE": [0.9, 2.7, 4.0], "range": [4.6, 3.8, 3.2], "range_without_RPBE": [2.3, 1.9, 1.6]}}, "backward": {"rev-vdW-DF2_zero_point_change_to_the_top_eV": -0.07, "rev-vdW-DF2_prefactor_over_the_top_at_300_°C_per_s": "3.6e+12", "log10_rate_constant_per_s": {"rev-vdW-DF2": [0.7, 2.8, 4.3], "r²SCAN+rVV10": [-0.6, 1.8, 3.4], "optB88-vdW": [0.2, 2.4, 4.0], "RPBE": [-1.2, 1.2, 3.0], "range": [1.9, 1.6, 1.3], "range_without_RPBE": [1.3, 1.0, 0.9]}}}, "in_rev-vdW-DF2": {"apart": {"acac*": "O to 1 Al (×2)", "CH3C(O)CHC(CH2)O*": "C to 1 Al; O to 1 Al (×2)", "H*": "H to 1 Al"}, "along_the_path": {"before": {"eV_against_the_top_on_the_structures_mesh": -0.73, "parting_C1–H2_Å": 1.1, "bonded": "O to 1 Al (×2); C to 1 Al"}, "top": {"eV_against_the_top_on_the_structures_mesh": 0.0, "parting_C1–H2_Å": 1.64, "bonded": "H to 1 Al; O to 1 Al (×2); C to 1 Al"}, "after": {"eV_against_the_top_on_the_structures_mesh": -0.38, "parting_C1–H2_Å": 2.77, "bonded": "H to 1 Al; O to 1 Al (×2); C to 1 Al"}}, "at_the_top": {"bonds_to_the_slab_Å": {"H2–Al(s)": [1.72], "O6–Al(s)": [1.77], "C7–Al(s)": [2.29], "O14–Al(s)": [1.81]}, "own_bonds_Å": {"C1–C5": 1.39, "C5–O6": 1.33, "C5–C7": 1.47, "C7–C9": 1.42, "C9–C10": 1.5, "C9–O14": 1.31}, "bader_charge_e": -2.1, "bader_charges_e": {"C1": -0.04, "C5": 0.63, "O6": -1.35, "C7": -0.35, "C9": 0.67, "C10": 0.02, "O14": -1.35}, "work_function_eV": {"clean": 4.09, "with_it": 3.96}, "largest_move_of_a_slab_atom_Å": 0.39, "wavenumbers_cm-1": "834i 89 103 113 133 172 182 220 291 310 350 392 435 499 525 530 600 635 770 832 890 893 942 978 1005 1006 1162 1211 1289 1337 1348 1365 1401 1413 1444 1506 2910 2955 3027 3039 3051 3140", "structure_Å": "C1 0.00 0.00 2.97; H2 -0.72 0.84 1.75; H3 -1.01 -0.16 3.35; H4 0.58 0.79 3.45; C5 0.64 -1.09 2.40; O6 -0.11 -2.06 1.87; C7 2.11 -1.13 2.33; H8 2.57 -0.27 2.81; C9 2.98 -2.25 2.31; C10 4.34 -2.13 2.91; H11 4.68 -1.09 3.00; H12 4.31 -2.58 3.92; H13 5.08 -2.71 2.33; O14 2.66 -3.45 1.88; Al(s) -0.95 1.43 0.15; Al(s) -0.68 -2.24 0.20; Al(s) 2.55 -0.63 0.13; Al(s) 2.74 -4.22 0.24"}}, "run_times": ["a search for a fragment's poses with the learned potential PET-MAD (129 atoms): 1,356 s on 16 vCPUs (AMD EPYC).", "a search for a step's saddles with the learned potential PET-MAD (129 atoms): 1,922 s on 16 vCPUs (Intel Xeon).", "rev-vdW-DF2 search for a saddle and its ends in our DFT code, with the learned potential PET-MAD choosing the steps (129 atoms): 1,090 s on 16 vCPUs (AMD EPYC).", "rev-vdW-DF2 relaxation of a slab in our DFT code (115 atoms): 109 s on 16 vCPUs (Intel Xeon).", "rev-vdW-DF2 single point on a slab in our DFT code, with a search for lower electronic states, 3 runs (115 to 129 atoms): 36 to 521 s each on 16 vCPUs (AMD EPYC).", "r²SCAN+rVV10 single point on a slab in our DFT code, with a search for lower electronic states, 2 runs (115 to 129 atoms): 228 to 616 s each on 16 vCPUs (AMD EPYC, Intel Xeon).", "optB88-vdW single point on a slab in our DFT code, with a search for lower electronic states, 2 runs (115 to 129 atoms): 113 to 135 s each on 16 vCPUs (Intel Xeon).", "RPBE single point on a slab in our DFT code, with a search for lower electronic states, 2 runs (115 to 129 atoms): 82 to 85 s each on 16 vCPUs (AMD EPYC).", "searches for saddles and their ends with a learned potential, and not DFT (129 atoms): 28 s on one shared H100.", "rev-vdW-DF2 force constants of an adsorbate by finite differences in our DFT code, 3 runs (129 atoms): 565 to 2,256 s each on 16 vCPUs (AMD EPYC, Intel Xeon)."]}